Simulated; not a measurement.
{"formula": "LaCuTa2O7Br", "space_group": "P4/mmm", "property": "a calculation that gave no result", "of": {"calculation": "magnetocrystalline anisotropy", "settings": {"functional": "r2SCAN", "self-consistent": false}}, "method": {"name": "magnetocrystalline anisotropy, for the crystal as relaxed in r²SCAN+U (U = 3 eV on Cu)", "program": "dft"}, "notes": ["The remaining notes are on the crystal's structure and ground state.", "In our tests on ten oxides and oxychlorides of divalent Cu, the gap in r²SCAN with a U missed measured ones by 0.4 eV on average, and was from 1.0 too narrow to 0.4 too wide.", "r²SCAN+U can choose the wrong magnetic order, or give one to a crystal that really has none."], "structure": {"cell": {"a": 3.893, "c": 11.732}, "sites": [["La", "1a", 0, 0, 0], ["Cu", "1d", 0.5, 0.5, 0.5], ["Ta", "2h", 0.5, 0.5, 0.1909], ["O", "1c", 0.5, 0.5, 0], ["O", "2h", 0.5, 0.5, 0.3427], ["O", "4i", 0, 0.5, 0.155], ["Br", "1b", 0, 0, 0.5]], "relaxed_in": "r²SCAN+U (U = 3 eV on Cu)", "starting_structure": "a calculated one from the Materials Project"}, "ground_state": {"method": "r²SCAN+U", "program": "dft", "energy_above_hull_meV_per_atom": 45, "magnetic_order": "antiferromagnetic"}, "notes_on_the_results": {"notes": ["The anisotropy is not settled, since the spins' response to spin–orbit coupling could not be solved in second variation. Self-consistent runs, which don't need that response, weren't made."]}, "run_times": {"this_calculation": ["r²SCAN single point with force-theorem magnetic anisotropy, stopped by an error (24 atoms, 56 k-points, spin-polarised): 71 s on 16 vCPUs (Intel Xeon).", "r²SCAN single point (24 atoms, 56 k-points, spin-polarised): 31 s on 16 vCPUs (Intel Xeon).", "pymatgen, Ewald sums of magnetic dipoles: 1 s on 4 vCPUs (AMD EPYC).", "Together these used 27 vCPU-minutes."]}}